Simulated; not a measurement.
{"formula": "Sc2Ru3Si4", "space_group": "C2/c", "property": "band gap", "method": {"name": "HSE06, without phonons or spin–orbit coupling", "program": "dft", "known_error": "In our tests HSE06 closed several narrow gaps, of up to 0.3 eV, and an optical one of 0.75 eV. A zero can also be false where the real crystal has a lower symmetry."}, "values": {"band_gap_eV": 0.0}, "structure": {"cell": {"a": 19.034, "b": 5.279, "c": 13.334, "beta": 127.79}, "sites": [["Sc", "8f", 0.0728, 0.1321, 0.1447], ["Sc", "8f", 0.1647, 0.3729, 0.8612], ["Ru", "8f", 0.0189, 0.3786, 0.9137], ["Ru", "8f", 0.1223, 0.1263, 0.4319], ["Ru", "8f", 0.2393, 0.0918, 0.7172], ["Si", "4e", 0, 0.3704, 0.25], ["Si", "4e", 0, 0.8808, 0.25], ["Si", "8f", 0.1143, 0.3625, 0.6075], ["Si", "8f", 0.1723, 0.2487, 0.0676], ["Si", "8f", 0.2366, 0.1237, 0.3999]], "relaxed_in": "r²SCAN", "starting_structure": "a measured one from the Crystallography Open Database"}, "ground_state": {"method": "r²SCAN", "program": "dft", "energy_above_hull_meV_per_atom": 0, "band_gap_eV": 0.0, "magnetic_order": "none"}, "run_times": {"this_property": ["HSE06 single point with band energies (36 atoms, 30 k-points, bands at 12 k-points): 14 min on 32 vCPUs (AMD EPYC)."]}}